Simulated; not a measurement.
{"material": "amorphous SiO₂/largely crystalline HfO₂ with an oxide layer of 75% Zr and 25% P", "family": "dipole layers between amorphous silica and largely crystalline hafnia", "design": {"dopant": "P", "codopant": "Zr", "share": 75}, "added_cations_1e14_per_cm2": {"P": 1.81, "Zr": 5.44}, "method": "Learned potentials made this structure. NEP89 quenched the two films, and PET-MAD relaxed them, and then, with every mass set to 25 u, melted the middle of the stack at 5000 K, held it at 3200 K for 4.5 ps, cooled it to 1400 K in 9 ps and then to 100 K, and relaxed it. r²SCAN at 500 eV (PAW, Γ point, dipole correction) then relaxed it for up to 12 steps, towards 0.12 eV/Å. Atoms tagged 0 stayed where the potentials put them, and those tagged 2 moved as one body. The undoped stacks' and crystalline oxides' values were calculated beforehand in the DFT code, with the same PAW files. A threshold shift is the vacuum step of a blank, which is the same stack with a layer of HfO₂, less this stack's. In trials with P alone, no chain of bonds joined the silica to the hafnia in 3 of 16 cells. The shift of such a cell is that of two separate faces with the oxide between them, and not of a bonded gate stack.", "check_against_measurements": "This method missed its check: for six elements, differences between mean shifts were 0.32 V off, where 0.25 was allowed and predicting no change gives 0.44. That supports a large change's direction, and not its size. The other quantities are unchecked. No measured shift was compared for P. No measured shift was compared for Zr.", "limits": "There is no silicon channel, gate metal or fixed charge, and the layer was put at the interface by hand. The potentials have no explicit long-range electrostatics. PET-MAD's energies favour large dipoles more than r²SCAN's do, so it probably exaggerates differences between layers. The slab's free faces can set its gap. The melt's height is fixed by an assumed volume for each oxide, which the added thickness mostly repeats.", "note": "This is one small glass. Its step scatters from glass to glass by 0.6 to 1.2 V, depending on the layer, so only the mean of many is a prediction. A state's shares are as the DFT code divides it among the atoms, and another division would give other shares.", "zero_of_the_shifts": "The blank only adds HfO₂ to HfO₂, which should shift nothing, yet its vacuum step lies 0.26 ± 0.05 V from that of the stack with no layer, for an unknown cause. So the zero of these shifts is unsure by about that much, and those from the blank were mostly more negative than the measured ones. This layer's mean shift is negative from the blank and positive from the stack with no layer, so the calculation doesn't show which way it moves a threshold.", "threshold_shift_of_all_cells_V": {"mean": -0.114, "standard_error": 0.075, "cells": 125, "mean_from_the_stack_with_no_layer": 0.138}, "r2SCAN": {"vacuum_step_hafnia_less_silica_eV": -1.27, "slab_gap_eV": 4.135, "highest_filled_state_shares": {"O": 0.94, "Si": 0.0, "Hf": 0.06, "Zr": 0.0, "P": 0.0}, "lowest_empty_state_shares": {"O": 0.41, "Si": 0.0, "Hf": 0.54, "Zr": 0.05, "P": 0.0}, "threshold_shift_V": 0.04, "largest_force_left_eV_per_angstrom": 0.106, "dopants": {"P": {"effective_coordination_number": 3.95, "oxygen_bond_angstrom": 1.529, "share_of_its_oxygens_on_Si": 0.38, "share_of_its_oxygens_on_Hf": 0.38}, "Zr": {"effective_coordination_number": 4.89, "oxygen_bond_angstrom": 2.048, "share_of_its_oxygens_on_Si": 0.24, "share_of_its_oxygens_on_Hf": 0.56}}, "Si_O_Si_bridges": 44, "oxygens_on_one_Si": 8, "O_O_bonds": 0}, "structure_from_the_learned_potentials": {"cell_angstrom": [10.5, 10.5, 29.0], "elements": "O Si O O Si Si O O O O O Si O Si O Si O O Si O O O O Si Si O Si O Si O Si O O O Si Si O O Si O O O Si O Si O Si Si Si O O O Si Si O O O Si O O O O O O O Si O O O O O O O O O Hf Hf O O O O O O O O Hf O O O O O O O Hf O O O O O O Hf Hf O O O O Hf O Hf Hf O O O Hf Hf O O O O Hf O O O Hf O Hf O O O Hf Hf Hf O Hf O Hf O Hf Hf Hf Hf O O Hf O O O Zr O O O O Zr O Zr O O O P P Zr Zr O O O O O O Zr", "tags": "1000001100100110001011011011110010101011100100010011000011100010000010102122111222221221122212122111122111111221111212211121222222222211112211111111111111111111111111111", "positions_angstrom": [[8.35, 9.467, 9.493], [5.124, 1.172, 6.081], [5.323, 3.706, 8.419], [8.865, 1.651, 5.784], [7.66, 2.62, 6.303], [10.136, 1.412, 6.754], [7.98, 1.259, 12.283], [3.928, 0.347, 10.259], [8.237, 4.099, 6.051], [4.528, 6.225, 8.425], [10.428, 8.912, 11.903], [8.641, 9.618, 7.911], [7.549, 8.554, 5.06], [4.565, 1.544, 11.106], [3.355, 2.606, 11.438], [0.167, 6.698, 8.445], [8.772, 8.165, 7.209], [3.753, 8.69, 8.886], [2.946, 10.032, 9.271], [9.89, 0.076, 7.633], [0.751, 3.944, 10.401], [5.256, 1.112, 12.499], [0.75, 8.021, 7.649], [9.781, 7.501, 11.449], [1.372, 9.639, 11.79], [2.434, 0.303, 7.945], [7.308, 8.669, 10.471], [8.189, 7.568, 11.262], [2.287, 3.279, 10.378], [3.214, 4.406, 9.739], [5.025, 7.752, 8.47], [9.002, 6.321, 5.241], [5.87, 1.98, 10.195], [10.246, 2.674, 7.783], [8.915, 2.514, 11.86], [6.013, 2.256, 8.616], [9.986, 2.79, 13.073], [3.163, 4.462, 7.022], [0.149, 2.688, 9.418], [9.937, 5.739, 15.194], [6.653, 9.622, 11.594], [3.552, 1.296, 5.701], [1.809, 5.321, 6.72], [1.443, 0.533, 12.544], [9.44, 5.14, 6.269], [1.423, 5.681, 8.273], [2.34, 0.419, 6.335], [0.075, 7.011, 14.457], [8.935, 7.883, 5.601], [7.305, 10.165, 7.187], [1.692, 9.627, 10.215], [8.112, 3.912, 11.915], [4.047, 4.688, 8.414], [1.264, 8.144, 6.1], [5.156, 1.198, 7.719], [0.493, 4.634, 5.999], [6.182, 7.951, 9.582], [6.702, 0.374, 12.613], [9.469, 2.102, 10.357], [9.471, 5.82, 7.747], [0.996, 1.225, 5.929], [10.416, 8.448, 5.196], [9.977, 6.622, 12.876], [2.024, 6.709, 5.853], [6.22, 2.295, 5.591], [6.49, 9.203, 6.138], [7.465, 2.416, 7.907], [5.609, 8.139, 6.994], [10.399, 6.995, 10.028], [2.268, 9.375, 5.813], [1.658, 2.015, 9.521], [5.518, 10.246, 5.404], [4.368, 4.986, 23.89], [2.417, 2.902, 18.253], [6.853, 10.235, 22.123], [8.328, 3.235, 23.51], [10.095, 6.746, 19.71], [4.321, 10.089, 17.689], [5.68, 5.238, 20.277], [1.603, 3.232, 22.124], [4.371, 8.484, 23.887], [6.85, 3.236, 22.127], [9.575, 3.244, 21.922], [4.371, 1.485, 23.888], [8.482, 5.292, 19.474], [5.738, 4.986, 22.417], [4.328, 10.237, 21.93], [3.177, 4.841, 19.696], [6.502, 0.988, 16.424], [1.603, 6.732, 22.126], [1.928, 1.48, 23.938], [9.623, 1.487, 23.876], [2.334, 5.173, 16.521], [0.49, 4.982, 22.409], [1.683, 10.441, 17.496], [7.182, 8.486, 23.938], [1.928, 4.98, 23.939], [0.342, 4.851, 20.3], [5.558, 8.267, 20.366], [3.097, 0.992, 19.712], [9.476, 3.143, 19.755], [0.493, 8.481, 22.407], [4.324, 6.737, 21.932], [8.266, 1.492, 19.987], [2.984, 8.916, 19.891], [1.699, 6.826, 14.21], [3.886, 2.94, 19.763], [10.476, 8.45, 15.124], [4.499, 8.259, 16.607], [0.493, 1.481, 22.406], [7.184, 1.484, 23.937], [4.761, 7.182, 18.298], [5.514, 1.532, 20.281], [8.641, 9.942, 19.911], [1.584, 4.852, 18.289], [1.928, 8.483, 23.938], [10.407, 3.634, 18.007], [6.852, 6.735, 22.128], [1.606, 10.232, 22.121], [10.414, 10.046, 16.387], [0.224, 8.709, 20.32], [8.056, 4.044, 15.46], [9.621, 4.987, 23.883], [6.777, 6.518, 19.27], [9.623, 8.484, 23.878], [8.329, 6.733, 23.511], [4.323, 3.24, 21.932], [9.576, 6.736, 21.922], [7.181, 4.985, 23.94], [3.074, 3.231, 23.516], [8.329, 10.233, 23.508], [5.74, 1.484, 22.416], [9.579, 10.236, 21.922], [3.075, 10.231, 23.514], [6.815, 10.165, 18.974], [4.724, 10.054, 19.736], [0.405, 1.49, 20.267], [3.597, 6.894, 19.925], [3.075, 6.731, 23.516], [5.741, 8.485, 22.416], [1.379, 10.304, 19.513], [7.107, 5.9, 17.308], [1.732, 6.771, 19.161], [8.91, 4.834, 17.202], [7.979, 3.201, 18.18], [3.854, 6.641, 13.309], [4.861, 3.969, 14.966], [6.248, 5.249, 15.454], [0.123, 1.138, 15.375], [8.283, 7.907, 19.648], [7.173, 5.879, 13.84], [6.221, 8.963, 16.017], [1.296, 1.95, 13.983], [8.431, 9.981, 16.052], [6.749, 1.677, 18.459], [1.941, 3.82, 13.816], [9.876, 10.172, 18.396], [4.915, 2.534, 18.057], [2.917, 7.737, 13.717], [6.999, 10.255, 15.698], [3.229, 1.376, 17.174], [3.189, 4.987, 14.777], [2.83, 1.611, 15.325], [2.461, 8.601, 12.53], [4.7, 6.502, 15.738], [3.286, 8.632, 14.909], [10.25, 6.238, 17.786], [6.824, 10.398, 14.163], [8.744, 4.752, 13.659]]}, "structure_after_r2SCAN": {"cell_angstrom": [10.5, 10.5, 29.0], "elements": "O Si O O Si Si O O O O O Si O Si O Si O O Si O O O O Si Si O Si O Si O Si O O O Si Si O O Si O O O Si O Si O Si Si Si O O O Si Si O O O Si O O O O O O O Si O O O O O O O O O Hf Hf O O O O O O O O Hf O O O O O O O Hf O O O O O O Hf Hf O O O O Hf O Hf Hf O O O Hf Hf O O O O Hf O O O Hf O Hf O O O Hf Hf Hf O Hf O Hf O Hf Hf Hf Hf O O Hf O O O Zr O O O O Zr O Zr O O O P P Zr Zr O O O O O O Zr", "tags": "1000001100100110001011011011110010101011100100010011000011100010000010102122111222221221122212122111122111111221111212211121222222222211112211111111111111111111111111111", "positions_angstrom": [[8.36, 9.431, 9.49], [5.124, 1.172, 6.081], [5.323, 3.706, 8.419], [8.865, 1.651, 5.784], [7.66, 2.62, 6.303], [10.136, 1.412, 6.754], [7.94, 1.048, 12.099], [3.856, 0.314, 10.293], [8.237, 4.099, 6.051], [4.528, 6.225, 8.425], [10.354, 8.859, 11.866], [8.641, 9.618, 7.911], [7.549, 8.554, 5.06], [4.536, 1.512, 11.102], [3.364, 2.604, 11.421], [0.167, 6.698, 8.445], [8.772, 8.165, 7.209], [3.753, 8.69, 8.886], [2.92, 10.012, 9.259], [9.89, 0.076, 7.633], [0.721, 3.874, 10.414], [5.238, 1.057, 12.486], [0.75, 8.021, 7.649], [9.727, 7.448, 11.406], [1.324, 9.505, 11.676], [2.434, 0.303, 7.945], [7.289, 8.606, 10.407], [8.139, 7.541, 11.27], [2.296, 3.29, 10.376], [3.204, 4.434, 9.743], [5.025, 7.752, 8.47], [9.002, 6.321, 5.241], [5.837, 1.935, 10.18], [10.246, 2.674, 7.783], [8.905, 2.265, 11.675], [6.013, 2.256, 8.616], [9.917, 2.556, 12.918], [3.163, 4.462, 7.022], [0.205, 2.621, 9.386], [9.955, 5.409, 14.942], [6.459, 9.551, 11.396], [3.552, 1.296, 5.701], [1.809, 5.321, 6.72], [1.483, 0.39, 12.417], [9.44, 5.14, 6.269], [1.423, 5.681, 8.273], [2.34, 0.419, 6.335], [0.093, 6.716, 14.285], [8.935, 7.883, 5.601], [7.305, 10.165, 7.187], [1.614, 9.557, 10.101], [8.141, 3.682, 11.61], [4.047, 4.688, 8.414], [1.264, 8.144, 6.1], [5.156, 1.198, 7.719], [0.493, 4.634, 5.999], [6.236, 7.831, 9.505], [6.633, 0.231, 12.474], [9.584, 1.838, 10.244], [9.471, 5.82, 7.747], [0.996, 1.225, 5.929], [10.416, 8.448, 5.196], [9.984, 6.45, 12.709], [2.024, 6.709, 5.853], [6.22, 2.295, 5.591], [6.49, 9.203, 6.138], [7.465, 2.416, 7.907], [5.609, 8.139, 6.994], [10.362, 6.967, 10.004], [2.268, 9.375, 5.813], [1.751, 2.053, 9.432], [5.518, 10.246, 5.404], [4.328, 4.523, 23.538], [2.387, 2.488, 17.945], [6.812, 9.772, 21.77], [8.287, 2.772, 23.157], [10.067, 6.306, 19.373], [4.305, 9.665, 17.362], [5.656, 4.754, 19.919], [1.562, 2.769, 21.771], [4.33, 8.021, 23.534], [6.809, 2.773, 21.774], [9.534, 2.78, 21.57], [4.33, 1.022, 23.534], [8.452, 4.837, 19.13], [5.697, 4.523, 22.064], [4.287, 9.774, 21.577], [3.131, 4.419, 19.386], [6.361, 0.588, 16.138], [1.562, 6.269, 21.773], [1.888, 1.017, 23.584], [9.582, 1.024, 23.523], [2.372, 4.788, 16.227], [0.448, 4.519, 22.056], [1.68, 10.044, 17.178], [7.142, 8.023, 23.585], [1.887, 4.516, 23.586], [0.312, 4.393, 19.947], [5.528, 7.805, 20.011], [3.085, 0.559, 19.348], [9.458, 2.691, 19.398], [0.452, 8.018, 22.054], [4.283, 6.274, 21.579], [8.237, 1.046, 19.65], [2.962, 8.477, 19.54], [1.715, 6.562, 14.029], [3.86, 2.538, 19.437], [10.466, 8.154, 14.933], [4.505, 7.87, 16.3], [0.452, 1.018, 22.053], [7.142, 1.021, 23.584], [4.732, 6.725, 17.947], [5.483, 1.089, 19.943], [8.599, 9.496, 19.583], [1.552, 4.427, 17.961], [1.888, 8.02, 23.585], [10.385, 3.19, 17.648], [6.811, 6.272, 21.775], [1.564, 9.769, 21.768], [10.391, 9.774, 16.131], [0.197, 8.253, 19.977], [8.039, 3.708, 15.086], [9.58, 4.524, 23.53], [6.744, 6.065, 18.936], [9.582, 8.02, 23.525], [8.288, 6.27, 23.158], [4.282, 2.777, 21.579], [9.535, 6.273, 21.569], [7.14, 4.522, 23.588], [3.033, 2.768, 23.163], [8.288, 9.77, 23.155], [5.699, 1.021, 22.063], [9.538, 9.772, 21.569], [3.034, 9.768, 23.161], [6.782, 9.729, 18.633], [4.7, 9.614, 19.401], [0.388, 1.049, 19.929], [3.559, 6.458, 19.575], [3.034, 6.268, 23.163], [5.7, 8.022, 22.062], [1.365, 9.861, 19.194], [7.081, 5.484, 16.976], [1.696, 6.349, 18.816], [8.874, 4.395, 16.876], [7.963, 2.746, 17.819], [3.794, 6.396, 12.942], [4.848, 3.661, 14.536], [6.244, 4.898, 15.096], [0.057, 0.917, 15.193], [8.257, 7.462, 19.28], [7.185, 5.616, 13.539], [6.244, 8.547, 15.719], [1.237, 1.775, 13.834], [8.395, 9.695, 15.862], [6.71, 1.257, 18.156], [1.822, 3.648, 13.529], [9.876, 9.766, 18.112], [4.895, 2.155, 17.744], [2.896, 7.476, 13.448], [6.967, 9.882, 15.453], [3.223, 0.982, 16.879], [3.189, 4.704, 14.457], [2.82, 1.368, 15.054], [2.367, 8.375, 12.32], [4.687, 6.151, 15.356], [3.324, 8.358, 14.627], [10.228, 5.776, 17.466], [6.861, 10.048, 13.922], [8.774, 4.521, 13.356]]}, "run_times": ["melt and quench of 2 cells with the learned potential PET-MAD, 64 runs (169 atoms): 2,249 to 5,240 s each on 4 vCPUs (AMD EPYC, Intel Xeon).", "r²SCAN relaxation, 126 runs (169 atoms): 118 to 813 s each on 16 vCPUs (AMD EPYC, Intel Xeon).", "HSE06 single point, 3 runs (169 atoms): 500 to 731 s each on 16 vCPUs (AMD EPYC)."]}